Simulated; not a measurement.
{"material": "amorphous Sb₄₇Ge₂₃Te₃₀", "nominal_atomic_percent": {"Ge": 23.0, "Sb": 47.0, "Te": 30.0}, "how_its_cells_were_made": "A learned potential (a NEP) cooled 6 melts of about 100 atoms (starting temperature 1200 K) at 0.7 K/ps, under 0.3 GPa, and another, PET-MAD, annealed them. VASP, in r²SCAN+rVV10 without spin, then relaxed each glass's atoms and volume at 0 K. The melts were cooled under a load, which was chosen to bring six trial glasses near their measured densities. So fast a quench leaves more disorder than a real glass has, and the composition may really crystallise or unmix.", "cell": "Number 6 of 6. One cell's values scatter about the glass's.", "atoms_in_the_cell": {"Ge": 23, "Sb": 48, "Te": 30}, "structure": {"method": "A learned potential's quench, last relaxed in r²SCAN+rVV10 by our DFT code.", "cubic_cell_side_angstrom": 14.833, "positions_angstrom": {"Ge": [[1.0, 3.56, 9.51], [10.67, 6.91, 2.51], [13.7, 5.41, 11.88], [13.58, 8.28, 14.67], [9.84, 2.81, 1.96], [11.59, 14.47, 14.75], [6.19, 0.27, 7.76], [5.16, 10.13, 12.85], [4.76, 7.76, 13.6], [13.5, 5.84, 14.31], [9.33, 6.52, 0.5], [3.5, 6.12, 2.14], [1.33, 10.12, 8.37], [11.07, 5.29, 14.13], [5.18, 13.8, 13.7], [0.33, 0.31, 2.44], [8.97, 5.17, 6.01], [10.77, 8.64, 6.14], [14.2, 6.96, 10.03], [12.9, 10.04, 6.02], [5.43, 7.2, 1.11], [1.15, 1.53, 8.1], [8.25, 1.5, 8.44]], "Sb": [[2.07, 1.73, 5.58], [4.38, 8.13, 5.09], [10.72, 1.27, 11.35], [14.13, 2.87, 11.42], [11.78, 8.16, 10.06], [7.98, 11.68, 4.0], [4.72, 1.02, 9.85], [5.72, 13.26, 11.17], [1.43, 8.57, 10.56], [1.35, 0.26, 11.94], [2.97, 4.37, 0.23], [5.08, 8.5, 9.42], [9.36, 13.34, 5.94], [3.78, 11.03, 1.84], [0.32, 8.52, 6.44], [14.35, 5.18, 8.01], [14.78, 4.61, 3.84], [6.06, 11.59, 0.12], [11.18, 11.03, 2.25], [10.6, 11.99, 11.68], [3.38, 11.57, 11.42], [8.31, 0.8, 4.49], [12.4, 9.69, 12.49], [3.25, 4.64, 10.33], [8.44, 7.75, 11.61], [14.25, 1.83, 4.5], [4.23, 13.37, 3.69], [7.05, 5.08, 0.45], [6.85, 8.12, 7.17], [1.23, 7.42, 2.44], [12.57, 12.31, 4.52], [2.2, 4.61, 5.72], [12.75, 8.6, 2.38], [2.39, 14.31, 9.27], [1.4, 8.92, 14.78], [12.36, 3.18, 9.14], [0.22, 12.44, 3.02], [1.91, 9.53, 4.26], [2.35, 6.61, 13.27], [3.87, 10.98, 8.59], [2.57, 13.48, 14.12], [4.61, 5.33, 4.38], [5.86, 9.22, 2.82], [7.25, 12.68, 7.8], [14.7, 12.19, 9.27], [0.2, 4.07, 0.97], [0.12, 10.93, 11.9], [8.09, 0.3, 12.19]], "Te": [[7.42, 3.5, 2.86], [14.18, 1.38, 0.22], [9.11, 9.81, 7.86], [3.09, 2.38, 12.39], [6.21, 6.12, 12.1], [9.85, 14.36, 9.25], [4.4, 3.38, 8.09], [3.03, 6.88, 8.23], [9.14, 8.3, 4.11], [5.63, 1.28, 5.48], [11.51, 4.49, 3.13], [10.99, 5.55, 11.5], [11.36, 6.27, 6.96], [9.78, 2.61, 6.61], [7.23, 10.35, 11.17], [6.5, 1.14, 14.4], [7.54, 5.65, 8.26], [1.77, 13.03, 5.41], [12.3, 10.83, 8.52], [7.13, 13.8, 2.38], [5.64, 11.52, 5.74], [13.44, 0.85, 7.95], [10.89, 0.51, 2.64], [7.96, 2.9, 10.61], [13.02, 12.19, 0.45], [2.89, 0.45, 1.63], [9.31, 12.85, 13.99], [8.94, 8.8, 14.19], [10.17, 2.87, 14.19], [12.68, 13.93, 11.88]]}}, "density": {"method": "The volume that VASP's r²SCAN+rVV10 gave after the learned potential's quench.", "known_error": "It was about 4% under the measured density in 32 chalcogenide glasses and films.", "g_per_cm3": 5.77}, "thermal_conductivity": {"method": "Calculated by the harmonic theory of Allen and Feldman, in r²SCAN+rVV10 without spin, by our plane-wave PAW DFT code. That relaxed the cell's atoms again at its volume, to 0.003 eV/Å, and found its force constants by perturbation theory, at 300 eV and Γ. They were interpolated to 4×4×4 wavevectors. The long-ranged forces of the Born charges are left out in this cell, where the filled and empty levels at that k-point, which may be a defect's, lie within 0.5 eV, and the levels there are smeared by 0.05 eV. A mode's diffusivity sums its couplings to the others by the heat flux, and we gave that sum's delta function a Gaussian's standard deviation of 0.31 meV, which is four spacings of the lower half of the modes. The modes have Bose–Einstein statistics, and the structure is frozen at every temperature. Anharmonicity, the long free paths of sound waves, any electrons' heat and a film's interfaces are left out.", "known_error": "It usually reads low, and it failed its check on changes. For about 35 chalcogenide glasses and films at room temperature, it gave a median of about 0.75 of the measured value, and 0.6 to 1.15 for eight in ten. Most bulk selenides read about 0.7, as did Ge₂Sb₂Te₅, the best-measured film, while one laboratory's films and two Te-rich glasses mostly read high. It followed the changes among bulk Ge–Ga–Se glasses, but among like tellurides it did worse than assuming none. Other temperatures are unchecked, and many such glasses soften or crystallise below 600 K.", "at_300_k_w_per_m_k": 0.153, "along_x_y_and_z_at_300_k_w_per_m_k": [0.156, 0.154, 0.149], "by_temperature_w_per_m_k": {"100 K": 0.144, "150 K": 0.149, "200 K": 0.151, "250 K": 0.152, "300 K": 0.153, "400 K": 0.154, "500 K": 0.154, "600 K": 0.154}}, "run_times": ["r²SCAN+rVV10 relaxation, perturbation theory and Allen–Feldman sums in our DFT code (101 atoms): 3,269 s on 16 vCPUs (AMD EPYC)."]}